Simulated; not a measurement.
{"formula": "TmCuGe", "space_group": "P6_3/mmc", "property": "surface energy and work function", "of": {"face": "(0 0 0 1)", "terminations": ["CuGe, with Tm at 1.83 Å beneath it as cut", "Tm, with CuGe at 1.83 Å beneath it as cut"]}, "method": {"name": "r²SCAN on a slab", "program": "our DFT code", "known_error": "In our r²SCAN tests, work functions were 0.2 eV too low on average and up to 0.7 (37 faces of 16 crystals), and five elements' mean surface energies within 21% of measurement; compounds' are untested."}, "notes": ["The surface stress is rough: in our test on one face of a metal, it went from 0.8 to 1.9 N/m with the mesh and the thickness.", "The cut breaks 20.1 Tm–Cu (3.02 Å), 20.1 Tm–Ge (3.02 Å) and 6.7 Tm–Tm (3.67 Å) bonds per nm², for the two new faces together.", "The slab's two sides differ, so its energy and stress are their means, and any pair of numbers is in the order of the terminations.", "The slab is bare and stoichiometric. A learned potential (PET-OMat) chose its cut and starting positions, from which r²SCAN relaxed it, with its middle held. A reconstruction may have been missed, and no other thickness was tried.", "The remaining notes are on the crystal's structure and ground state.", "A real form can lie above another if it is made at high pressure or temperature. DFT can also misrank two forms, as r²SCAN puts rutile above anatase, and hcp Co above bcc.", "Tm is calculated as trivalent, with its 4f electrons held in the core, so their moment and levels are left out. Its PAW file is pslibrary's, regenerated with an added f projector that was set by agreement with VASP."], "caution": "The crystal's structure or ground state is in some doubt; see the notes after the results.", "structure": {"cell": {"a": 4.153, "c": 7.331}, "sites": [["Tm", "2a", 0, 0, 0], ["Cu", "2c", "1/3", "2/3", 0.25], ["Ge", "2d", "1/3", "2/3", 0.75]], "relaxed_in": "r²SCAN", "starting_structure": "a calculated one from the Materials Project", "slab": {"atoms": 12, "thickness_A": 14.7, "surface_cell": {"a": 4.15, "b": 4.15, "gamma": 120.0}}}, "values": {"mean_surface_energy_J_per_m2": 1.8, "work_function_eV": [4.94, 3.15], "mean_tensile_surface_stress_averaged_over_directions_N_per_m": 1.2, "outer_atoms_move_out_from_slab_middle_A": [{"Cu": -0.08, "Ge": -0.19}, {"Tm": -0.05}]}, "ground_state": {"method": "r²SCAN", "program": "our DFT code", "energy_above_hull_meV_per_atom": 12, "magnetic_order_without_4f_moments": "none"}, "notes_on_the_results": {"notes": ["Another cut of this face gives 1.64 J/m².", "The remaining notes are on the crystal's structure and ground state.", "The crystal lies 12 meV per atom above another structure of this formula, one built by analogy with a form of ErCuGe, in space group P6_3mc."]}, "run_times": {"this_property": ["The learned potential PET-OMat, first guess at the structure, which DFT may not use (6 atoms): 9 s on 4 vCPUs (AMD EPYC).", "The learned potential PET-OMat, screening and relaxations of candidate slabs, 3 runs (at most 112 atoms): from 26 s (1 face) to 4.4 min (13 faces) on 16 vCPUs (AMD EPYC), summing to 6.8 min.", "Our DFT code, r²SCAN relaxation in a fixed cell, 5 runs (cell with vacuum): from 30 s (30 atoms, 36 k-points, 5 steps) to 73 s (24 atoms, 45 k-points, 6 steps) on 16 vCPUs, summing to 4.2 min.", "Our DFT code, r²SCAN single point, 5 runs: from 31 s (12 atoms, 1,008 k-points) to 96 s (24 atoms, 112 k-points, cell with vacuum) on 16 vCPUs (Intel Xeon), summing to 6.0 min.", "Our DFT code, r²SCAN single point, 4 runs: from 22 s (6 atoms, 1,764 k-points) to 2.8 min (6 atoms, 2,184 k-points) on 4 vCPUs (Intel Xeon), summing to 5.8 min.", "Together these used 4.9 vCPU-hours.", "These runs were for 5 cuts of its faces together."]}}